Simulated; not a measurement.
{"formula": "Na3AgNp2Te6", "space_group": "C2/m", "property": "Bader charges", "method": {"name": "r²SCAN+rVV10, with Bader's analysis of the density", "program": "our DFT code", "known_error": "In our tests on over 100 crystals, our DFT code's and VASP's mean charges of an element differed by 0.01 e in the median, and by about 0.3 e at most, in perchlorates, where our DFT code's match a calculation with all the electrons."}, "notes": ["A Bader charge is not an oxidation state: in a salt it's usually smaller, and in an alloy it also counts how the atoms share the space.", "Our own script averages the atoms' charges, and gives any maximum of the density on a bond between two like atoms of a non-metal or metalloid to those atoms.", "The values leave out spin–orbit coupling.", "The remaining notes are on the crystal's structure and ground state.", "A partly filled 5f shell has several states in r²SCAN, and a calculation can end in one that is up to 0.1 eV per atom above the lowest, with another gap and another ranking of the magnetic orders.", "The ground state's moments on neptunium are the spins alone, without the orbital moments that spin–orbit coupling brings. The real moments on neptunium, and their order, may be quite different, or they may vanish.", "With moments on an open 5f shell, the gap in r²SCAN+rVV10 was typically one to two thirds of HSE06's in our tests, both without spin–orbit coupling, which may narrow them.", "r²SCAN+rVV10 can choose the wrong magnetic order, or give one to a crystal that really has none."], "caution": "The crystal's structure or ground state is in some doubt; see the notes after the results.", "values": {"mean_charges_e": {"Na": 0.85, "Ag": 0.31, "Np": 1.72, "Te": -1.05}, "mean_basin_volumes_Å3": {"Na": 10.1, "Ag": 21.9, "Np": 22.1, "Te": 45.6}}, "structure": {"cell": {"a": 7.594, "b": 13.165, "c": 7.82, "beta": 108.91}, "sites": [["Na", "2a", 0, 0, 0], ["Na", "4g", 0, 0.3356, 0], ["Ag", "2d", 0, 0.5, 0.5], ["Np", "4h", 0, 0.1667, 0.5], ["Te", "4i", 0.2402, 0, 0.7348], ["Te", "8j", 0.247, 0.331, 0.7341]], "relaxed_in": "r²SCAN+rVV10", "starting_structure": "a calculated one from the Alexandria database"}, "ground_state": {"method": "r²SCAN+rVV10", "program": "our DFT code", "energy_above_hull_meV_per_atom": 69, "magnetic_order": "antiferromagnetic"}, "notes_on_the_results": {"notes": ["The remaining notes are on the crystal's structure and ground state.", "The ground state's band edges weren't searched for again with spin–orbit coupling, so its gap with that may be too wide."]}, "run_times": {"this_property": ["Our DFT code, r²SCAN+rVV10 single point with Bader charges (24 atoms, 147 k-points, spin-polarised): 4.8 min on 16 vCPUs (Intel Xeon)."]}}